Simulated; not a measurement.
{"formula": "Ti6O", "space_group": "P-31c", "property": "pair of antisites", "of": {"defect": "O and Ti on each other's sites", "ends_as": "another defect, in which an exchanged atom lies far from the site that it was given", "charge": 0}, "method": {"name": "r²SCAN supercell, relaxed in a fixed cell", "program": "dft", "known_error": "It wasn't checked against measurement; in seven tests a larger cell changed it by up to 0.34 eV, and may change it by more where the two atoms aren't neighbours or leave their sites."}, "notes": ["Two nearby atoms of unlike elements, from among O and Ti, were exchanged in a supercell of 56 atoms that repeats every 9.4 Å, and all atoms were relaxed in the fixed cell."], "caution": "Some of these results are doubtful; see the notes after them.", "values": {"energy_to_exchange_two_nearby_atoms_eV": 5.01}, "structure": {"cell": {"a": 5.103, "c": 9.444}, "sites": [["Ti", "12i", -0.005, 0.3317, 0.619], ["O", "2c", "1/3", "2/3", 0.25]], "relaxed_in": "r²SCAN", "starting_structure": "a measured one from the Crystallography Open Database"}, "ground_state": {"method": "r²SCAN", "program": "dft", "energy_above_hull_meV_per_atom": 0, "magnetic_order": "none"}, "notes_on_the_results": {"notes": ["The cheapest pair that stays exchanged is O–Ti (3.64 Å), whose exchange takes 5.01 eV.", "The exchanged Ti ends 1.2 Å and the exchanged O ends 1.2 Å from the site that it was given, so the energy is that of what the swap turns into, and not of a plain pair of antisites. The distances that shorten by 0.4 Å or more, to under 3.6 Å, are 2 Ti–Ti from 2.96 to 2.35 Å, 2 O–Ti from 2.96 to 2.01 Å, 3 O–Ti from 2.82 to 2.05 Å, 3 Ti–Ti from 3.89 to 2.92 Å, 2 Ti–Ti from 4.08 to 2.92 Å, 2 Ti–Ti from 4.22 to 3.05 Å and 8 more, which may include new bonds. Besides, 1 O and 3 Ti move by 1.2 to 1.5 Å.", "A learned potential (PET-OMat) gave DFT its first guess, and looked for other minima only for other pairs. O–Ti (2.09 Å) and O–Ti (3.89 Å) don't count, since on relaxing one of the two atoms goes back to its own site, or to another site of its element, or a like atom takes the site that it left. The relaxation kept any symmetry that the pair has, which may be all that stops its atoms from going back."]}, "run_times": {"this_property": ["The learned potential PET-OMat, relaxations of a supercell with an antisite pair, 2 runs (56 atoms): 23 s (1 defect position) and 45 s (2 defect positions) on 16 vCPUs.", "r²SCAN relaxation in a fixed cell, 5 runs (56 atoms, 3×3×3 k-mesh): from 6.5 min (5 steps) to 46 min (20 steps) on 16 vCPUs, summing to 1.7 h.", "r²SCAN single point, 10 runs: from 7 s (14 atoms, 864 k-points) to 24 min (56 atoms, 6×6×6 k-mesh) on 16 vCPUs, summing to 2.0 h.", "r²SCAN single point (14 atoms, 108 k-points): 4 s on 4 vCPUs (AMD EPYC).", "Together these used 59 vCPU-hours.", "Its runs, timed or not, include those on the perfect crystal."]}}